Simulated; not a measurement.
{"formula": "Tl3Cr2SbSe6", "space_group": "C2/m", "property": "Mössbauer parameters", "of": {"nucleus": "121Sb"}, "method": {"name": "r²SCAN+rVV10", "program": "dft", "known_error": "In our tests its isomer shifts missed 16 measured ones by 0.5 mm/s on average, and its quadrupole couplings missed 83 measured ones of various elements, three of them Sb's, by 10% in the median."}, "notes": ["The parameters are for atoms at rest. Velocities are for the γ ray of 37.13 keV. The coupling is eQVzz, for the ground level's tabulated quadrupole moment Q of −543 mb (Stone, IAEA, INDC(NDS)-0833, 2021).", "The hyperfine field rests on the calculated magnetic order, leaves out its orbital and dipolar parts, and isn't given as a value. At Sb in Pd₂MnSb it was 15% too large (Phys. Rev. C 13, OSTI 7362589).", "The isomer shift is against InSb, from the density at the nucleus by a straight line that is fitted to the measured shifts of 16 sites. In our tests that line put InSb itself at +0.47 mm/s, and not at zero. How well it ranks similar crystals hasn't been tested.", "Spin–orbit coupling is left out, which can move the gradients at and beside Tl and Sb. In our tests it moved some heavy elements' by next to nothing, and Bi's in Bi₂Se₃ by over half.", "The gradients are those of the magnetic state, whose order, uneven filling of the orbitals or slight distortion can give a site a gradient or an asymmetry that the structure's symmetry forbids.", "The remaining notes are on the crystal's structure and ground state.", "Without a U, r²SCAN+rVV10 can turn an insulating sulfide or selenide with moments into a metal, as r²SCAN did GaV₄S₈ in our tests, though most such metals had no gap in HSE06 either.", "r²SCAN+rVV10 can give a metal moments that are too large, or that the real one lacks, and can choose the wrong order."], "values": {"sites": {"Sb": {"isomer_shift_mm_per_s": -7.02, "quadrupole_coupling_mm_per_s": 0.73, "Vzz_1e21_V_per_m2": -1.67, "asymmetry": 0.42, "Vzz_axis": "towards a neighbouring Se", "contact_hyperfine_field_T": null}}}, "structure": {"cell": {"a": 6.713, "b": 11.589, "c": 7.929, "beta": 106.4}, "sites": [["Tl", "2a", 0, 0, 0], ["Tl", "4g", 0, 0.344, 0], ["Cr", "4h", 0, 0.1669, 0.5], ["Sb", "2d", 0, 0.5, 0.5], ["Se", "4i", 0.2011, 0, 0.6845], ["Se", "8j", 0.244, 0.3199, 0.6913]], "relaxed_in": "r²SCAN+rVV10", "starting_structure": "a calculated one from the Alexandria database"}, "ground_state": {"method": "r²SCAN+rVV10", "program": "dft", "energy_above_hull_meV_per_atom": 20, "magnetic_order": "ferromagnetic"}, "notes_on_the_results": {"notes": ["At Sb the calculation gives a contact hyperfine field of −49.5 T, counted as positive along the crystal's net spin moment.", "By Löwdin's projections, Sb's valence shell holds 1.90 s and 2.42 p electrons, of which the p orbital along the axis of Vzz holds 0.81 electrons, and the two across it 0.81 each on average. These counts move charge from anions to cations, so they compare only between sites with like neighbours, and to about 0.03 electron. In our tests an imbalance of under 0.2 electron followed the gradient poorly. In a few test crystals an s electron was worth about −19 mm/s of shift, and a p electron +1."]}, "run_times": {"this_property": ["r²SCAN+rVV10 single point with electric field gradients, 2 runs (12 atoms, spin-polarised): 97 s (360 k-points) and 2.4 min (648 k-points) on 16 vCPUs (Intel Xeon).", "r²SCAN+rVV10 single point (12 atoms, 384 k-points, spin-polarised): 2.7 min on 16 vCPUs (Intel Xeon).", "Together these used 1.8 vCPU-hours."]}}